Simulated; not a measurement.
{"formula": "C20H26Cl6N6O4Pu", "space_group": "P-1", "property": "magnetic ground state among collinear orders", "method": {"name": "r²SCAN+rVV10", "program": "dft", "known_error": "On compounds of Ce, Yb and the actinides in our tests, it told rightly whether a magnet has a net moment or is an antiferromagnet in 29 of 41, and gave moments to 30 of 43 that have no magnetic order."}, "notes": ["The values leave out spin–orbit coupling.", "The ground state's two gaps alone don't show whether spin–orbit coupling has inverted the bands.", "With spin–orbit coupling a gap in r²SCAN+rVV10 is usually too narrow, unless the bands are inverted, so it needn't be nearer the real one than the gap without."], "caution": "Some of these results are doubtful; see the notes after them.", "structure": {"cell": {"a": 6.894, "b": 9.667, "c": 11.393, "alpha": 72.03, "beta": 72.38, "gamma": 77.76}, "sites": [["N", "2i", 0.2384, 0.0153, 0.4317], ["N", "2i", 0.2938, 0.5863, 0.6442], ["N", "2i", 0.3272, 0.3751, 0.012], ["H", "2i", 0.1414, 0.3221, 0.6252], ["H", "2i", 0.1522, 0.7048, 0.8535], ["H", "2i", 0.1895, 0.5638, 0.0686], ["H", "2i", 0.1956, 0.9383, 0.2914], ["H", "2i", 0.2181, 0.6788, 0.4203], ["H", "2i", 0.2314, 0.1242, 0.3765], ["H", "2i", 0.2397, 0.3581, 0.4772], ["H", "2i", 0.286, 0.0806, 0.5763], ["H", "2i", 0.2927, 0.512, 0.5958], ["H", "2i", 0.3283, 0.8303, 0.7125], ["H", "2i", 0.332, 0.3236, 0.105], ["H", "2i", 0.4281, 0.3121, 0.7278], ["H", "2i", 0.4521, 0.1876, 0.9504], ["Pu", "1a", 0, 0, 0], ["C", "2i", 0.221, 0.9069, 0.3859], ["C", "2i", 0.2279, 0.5934, 0.8672], ["C", "2i", 0.234, 0.7646, 0.4581], ["C", "2i", 0.2437, 0.5165, 0.9878], ["C", "2i", 0.2705, 0.7303, 0.58], ["C", "2i", 0.2716, 0.9869, 0.5477], ["C", "2i", 0.2903, 0.8466, 0.6237], ["C", "2i", 0.3009, 0.5222, 0.7687], ["C", "2i", 0.3782, 0.3725, 0.7996], ["C", "2i", 0.3914, 0.3018, 0.9215], ["O", "2i", 0.0668, 0.1081, 0.0754], ["O", "2i", 0.2617, 0.3555, 0.5592], ["Cl", "2i", 0.0792, 0.7668, 0.1832], ["Cl", "2i", 0.2295, 0.3418, 0.3005], ["Cl", "2i", 0.3815, 0.9661, 0.8622]], "relaxed_in": "r²SCAN+rVV10", "starting_structure": "a measured one from the Crystallography Open Database"}, "values": {"magnetic_order": "none", "kind_of_order_is_decided_in_this_method": true, "net_moment_μB_per_formula_unit": 0.0}, "ground_state": {"method": "r²SCAN+rVV10", "program": "dft", "energy_above_hull_meV_per_atom": 234}, "notes_on_the_results": {"notes": ["No moments survive from a start with parallel spins. The first, coarse run had moments, which died in the relaxation.", "In our tests on crystals of molecules, so narrow a gap in r²SCAN+rVV10 was typically 25 to 40% narrower than HSE06's, which may itself be too narrow."]}}